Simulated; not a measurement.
{"formula": "MnF5", "space_group": "Pnma", "property": "refractive index and optical absorption", "method": {"name": "r²SCAN+U+rVV10 by independent particles, moved to HSE06's gap, without excitons, local fields, phonons or spin–orbit coupling", "program": "dft", "known_error": "We have no test on magnets, and in our tests on 54 other crystals with direct gaps over 1.2 eV, it missed the refractive index measured below the gap by 3% on average."}, "notes": ["HSE06 can hold up moments and open a false gap in a compound that is really a metal, as many with one d electron or a mixed valence are.", "The onsets share the error of HSE06's gap. In our tests on 44 magnetic insulators of 3d metals, HSE06 missed the measured gap, mostly an edge of absorption, by 0.7 eV on average, and was usually too wide.", "The remaining notes are on the crystal's structure and ground state.", "In our tests on five chlorides and bromides, the gap in r²SCAN with a U was up to 1.5 eV too narrow. We have tested no fluoride, whose gap may be several eV too narrow.", "r²SCAN+U+rVV10 can choose the wrong magnetic order, or give one to a crystal that really has none."], "caution": "Some of these results are doubtful; see the notes after them.", "values": {"refractive_index_at_long_wavelengths": 1.92, "electronic_permittivity": 3.68, "refractive_index_at_589_nm": 2.27, "refractive_index_at_589_nm_by_polarisation": {"along a": 2.39, "along b": 2.48, "along c": 1.88}, "birefringence_at_long_wavelengths": 0.33, "birefringence_at_589_nm": 0.609, "abbe_number": null, "onset_of_direct_absorption_at_1_per_μm_eV": 2.18, "onset_above_band_gap_eV": 0.01, "onset_of_direct_absorption_at_10_per_μm_eV": 2.24, "direct_absorption_at_589_nm_per_μm": 0, "efficiency_of_an_ideal_solar_cell_0.5_μm_thick_by_direct_absorption_percent": 19.0}, "structure": {"cell": {"a": 5.25, "b": 7.877, "c": 7.502}, "sites": [["Mn", "4c", 0.264, 0.25, 0.0783], ["F", "4c", 0.0888, 0.25, 0.3047], ["F", "4c", 0.4257, 0.25, 0.8833], ["F", "4c", 0.4804, 0.25, 0.5305], ["F", "8d", 0.2273, 0.536, 0.6191]], "relaxed_in": "r²SCAN+U+rVV10 (U = 1.7 eV on Mn)", "starting_structure": "a guess, made by putting other elements into another crystal's structure, and relaxing or resizing it with learned potentials"}, "ground_state": {"method": "r²SCAN+U+rVV10", "program": "dft", "energy_above_hull_meV_per_atom": 74, "magnetic_order": "ferromagnetic"}, "notes_on_the_results": {"notes": ["Every transition is moved up by 1.72 eV, which makes the least direct gap 2.16 eV, as in HSE06. That is also its band gap.", "The transition across r²SCAN+U+rVV10's least direct gap, at Γ, is forbidden or nearly so: its Kane energy 2|p|²/m is under 0.01 eV. No transition at that point up to 3.0 eV higher has a mean Kane energy of 1 eV. But absorption is strong just above that gap, so the transition across the least direct gap doesn't describe the edge.", "Some polarisation reaches 1 per μm at 2.17 eV, and at 2.61 eV all of them do, a spread of 0.44 eV. By axis, it is first reached at 2.17 eV along a, 2.28 eV along b and 2.61 eV along c.", "Up to 9 eV, the mean ε₂, smoothed by 0.1 eV, has peaks of 2.7 at 2.7 eV, 3.4 at 3.6 eV, 4.3 at 6.0 eV and 4.5 at 7.8 eV.", "The mean index rises by 0.2082 from 656 to 486 nm, for an Abbe number of 6.1, which doesn't count, since the crystal absorbs at or near those wavelengths.", "Sunlight (AM1.5G) offers 11.3 mA/cm² above the band gap of 2.16 eV, of which a film 500 nm thick on a mirror, with no reflection at its front, absorbs 11.1. With only the radiative loss of a perfect absorber with that gap, a film's efficiency would be 19.0%. That is as uncertain as the absorption near the edge.", "The shift exceeds the gap that it corrects, so the strength of the absorption near the edge is uncertain. Where that absorption is strong, the index is uncertain too, even at long wavelengths. In a magnet one shift for all transitions is crude, and those within an ion's own shell, which colour many such crystals, are missing. Local fields would lower the index and the absorption most for light polarised perpendicular to its chains.", "The remaining notes are on the crystal's structure and ground state.", "Another structure of this formula, one built by analogy with a form of CrF₅, in space group Pbcm, lies 16 meV per atom below the crystal."]}, "run_times": {"this_property": ["HSE06 single point with band energies (24 atoms, 36 k-points, bands at 6 k-points, spin-polarised): 79 s on 16 vCPUs (AMD EPYC).", "r²SCAN+U+rVV10 single point with independent-particle optics (24 atoms, 128 k-points, 193 bands, k·p interpolation between the k-points, spin-polarised): 79 s on 16 vCPUs (AMD EPYC).", "r²SCAN+U+rVV10 single point with independent-particle optics (24 atoms, 128 k-points, 1 k-point for the optics, 48 empty bands, spin-polarised): 61 s on 16 vCPUs (AMD EPYC).", "Together these used 58 vCPU-minutes."]}}